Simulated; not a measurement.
{"formula": "Mg4MnS5", "space_group": "C2/m", "property": "quasiparticle band gap", "method": {"name": "G₀W₀ from r²SCAN, without phonons or spin–orbit coupling, but for the values that name the coupling", "program": "VASP 6.6.1", "known_error": "In our tests on 16 magnetic insulators of 3d metals, G₀W₀ from r²SCAN missed the measured gap, mostly an optical one, by 0.35 eV on average and by 1.1 at worst, and was usually too narrow."}, "notes": ["Whether the gap is direct is judged in the zone of the magnetic cell, which is 4 times as large as the crystal's primitive cell and folds its bands.", "Excitations within a partly filled d shell can absorb light far below this gap.", "VASP gives the quasiparticle levels, in the ground state's magnetic order, and our own scripts extrapolate them in k-points and basis and interpolate them between k-points.", "The remaining notes are on the crystal's structure and ground state.", "A non-collinear magnetic order, of which none was calculated, may be lower.", "r²SCAN can choose the wrong magnetic order, or give one to a crystal that really has none."], "structure": {"cell": {"a": 12.201, "b": 3.679, "c": 9.012, "beta": 119.5}, "sites": [["Mg", "4i", 0.2004, 0, 0.7999], ["Mg", "4i", 0.4005, 0, 0.6008], ["Mn", "2a", 0, 0, 0], ["S", "2c", 0, 0, 0.5], ["S", "4i", 0.1999, 0, 0.3], ["S", "4i", 0.4, 0, 0.0999]], "relaxed_in": "r²SCAN", "starting_structure": "a calculated one from the Alexandria database"}, "values": {"band_gap_eV": 3.96, "gap_type": "indirect, but nearly direct", "least_direct_gap_eV": 4.08, "numerical_error_eV": 0.17, "band_gap_with_spin_orbit_eV": 3.96, "band_gap_in_r²SCAN_eV": 2.59, "quasiparticle_weight_at_valence_top": 0.76, "quasiparticle_weight_at_conduction_bottom": 0.81}, "ground_state": {"method": "r²SCAN", "program": "our DFT code", "energy_above_hull_meV_per_atom": 15, "band_gap_eV": 2.59, "magnetic_order": "antiferromagnetic"}, "notes_on_the_results": {"notes": ["By their charge within the atoms' spheres, the states at the top are 37% S p and 32% Mn d, and those at the bottom 8% S d. At the bottom, most of the charge lies between the spheres. At the k-points that were calculated, the lowest empty level with 35% or more of its charge in d orbitals lies 0.41 eV above the bottom. It has 63% in them, with most on Mn. In r²SCAN a d level is the lowest. In these runs r²SCAN's own gap is 2.59 eV, and these two states lie 2.84 eV apart in it. The electrons' permittivity ε∞, in the RPA on r²SCAN's orbitals, is 4.9 on the finest mesh. The quasiparticles' weights Z are 0.76 at the top and 0.81 at the bottom.", "Convergence: meshes of 2 and 8 k-points, with the screening and the empty bands cut off at 100 eV, put the two edge states 3.67 eV apart. Extrapolating the mesh changes that by 0.00 eV, and extrapolating the basis by +0.28 eV. These steps are numerical, and only their sum is G₀W₀'s gap. The basis's effect was found on a coarse mesh, in the chemical cell with parallel spins, with cutoffs of up to 330 eV, and carried to these states by a fit on their orbitals. The gap's numerical error is about ±0.17 eV, mostly from the basis.", "With spin–orbit coupling and the spins along c, the gap is 3.96 eV and the lowest empty d level lies 0.41 eV above the bottom. The shifts are those of like states in self-consistent r²SCAN+U, at the edges' k-points and others near them in energy. That run has a U of 4 eV, starts from the collinear filling of the d orbitals, and tries no other."]}, "run_times": {"this_property": ["VASP, G₀W₀@r²SCAN quasiparticle energies with their ground state, 2 runs (100 eV screening cutoff, spin-polarised): 2.2 min (10 atoms, 3 k-points, 448 bands) and 77 min (40 atoms, 2 k-points, 1,776 bands) on 16 vCPUs (Intel Xeon).", "VASP, G₀W₀@r²SCAN quasiparticle energies with their ground state, 3 runs (spin-polarised): from 12 min (10 atoms, 3 k-points, 1,728 bands, 260 eV screening cutoff) to 3.3 h (40 atoms, 2×2×2 k-mesh, 1,760 bands, 100 eV screening cutoff) on 32 vCPUs, summing to 4.0 h.", "VASP, r²SCAN+U band energies with and without spin–orbit coupling, including ground states in r²SCAN and r²SCAN+U (40 atoms, 1 k-point, spin-polarised): 44 min on 16 vCPUs (AMD EPYC).", "Together these used 160 vCPU-hours."]}}